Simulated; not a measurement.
{"formula": "Rb2Pd3S4", "space_group": "Fddd", "property": "large polarons", "method": {"name": "r²SCAN, by Fröhlich's model and Feynman's solution of it, from the band masses, the Born charges and the vibrations at Γ", "program": "dft", "known_error": "In our tests on six simple semiconductors and halides, the electrons' coupling lay within 20% of the value that follows from measurements in five (listed by Devreese, arXiv:cond-mat/0004497) and was half of it in CuCl (whose measured phonon we took from memory), and holes, edges of d or f bands and compounds of Pb, Bi or Po weren't tested."}, "notes": ["Masses are in electron masses, at the polar phonons' energy from each band edge, and α is the Fröhlich coupling. The model leaves out short-range forces, which can trap a carrier whatever its α.", "Here k is in the reciprocal vectors of the cell that is given.", "The remaining notes are on the crystal's structure and ground state.", "The gap in r²SCAN is typically 20 to 30% too narrow, by our tests."], "caution": "Some of these results are doubtful; see the notes after them.", "structure": {"origin_choice": 2, "cell": {"a": 6.156, "b": 10.805, "c": 27.037}, "sites": [["Rb", "16g", 0.125, 0.125, 0.5459], ["Pd", "8a", 0.125, 0.125, 0.125], ["Pd", "16g", 0.125, 0.125, 0.3745], ["S", "32h", 0.1215, 0.2909, 0.0682]], "relaxed_in": "r²SCAN", "starting_structure": "a calculated one from the Materials Project"}, "values": {"electron_frohlich_coupling": 2.45, "electron_polaron_binding_meV": 32, "electron_polaron_mass_m_e": 2.0, "hole_frohlich_coupling": null, "hole_polaron_binding_meV": null, "hole_polaron_mass_m_e": null, "mean_longitudinal_polar_phonon_meV": 13}, "ground_state": {"method": "r²SCAN", "program": "dft", "energy_above_hull_meV_per_atom": 0, "magnetic_order": "none"}, "notes_on_the_results": {"notes": ["ε∞ is 5.95 and ε₀ is 9.53, and 1/ε∞ − 1/ε₀, as a mean over directions, is 0.0651. The longitudinal polar modes that screen most lie between 10 and 37 meV. One mean stands for them only roughly.", "Electrons, at a point near k = (0.25, 0.6, 0): the conductivity mass is 1.0, and α uses ⟨√m⟩² = 1.3. Summed over the polar modes, α is 2.45, and with a mean phonon of 13 meV the length √(ħ/2mω) is 15.5 Å. The polaron is bound by 32.1 meV, and its mass is 2.0. With the band's anisotropy, the coupling is taken to add to the polaron's mass as α = 2.98 would in a round band. By direction and band, the masses run from about 0.55 to 5.0 or more, so one mass stands for them only roughly.", "Holes, at Γ: their bands are flat in some direction, so they have no mass, and the model doesn't apply.", "With so narrow a calculated gap, ε∞ and a light band's mass can be far off, and the polarons' values with them."]}, "run_times": {"this_property": ["r²SCAN DFPT Γ-point phonons, permittivity and Born charges with their ground state (18 atoms, 36 k-points, further k-points of its own for the field's response): 2.6 min on 16 vCPUs (Intel Xeon).", "r²SCAN single point with band energies, 2 runs (18 atoms, 30 k-points): 17 s (bands at 56 k-points) and 43 s (bands at 197 k-points) on 16 vCPUs (Intel Xeon).", "r²SCAN single point with band energies, 4 runs (18 atoms, 30 k-points): from 15 s (bands at 1 k-point) to 39 s (bands at 8 k-points) on 4 vCPUs (Intel Xeon), summing to 1.9 min.", "Together these used 66 vCPU-minutes."]}}